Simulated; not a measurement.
{"formula": "TlCoNbS3", "space_group": "P2_1/m", "property": "relaxed structure and formation energy", "method": {"name": "r²SCAN", "program": "our DFT code", "known_error": "On compounds other than oxides and halides in our tests, it missed measured formation enthalpies by 0.06 eV per atom and volumes by 1.6% on average. Its competing phases and elements may have used any of our builds. Put on one zero, their energies agreed within 0.13 meV per atom in nine of ten, but about one magnetic run in fifty ended in another state."}, "notes": ["A learned potential took the relaxation's first steps, and DFT finished it. No distortion of lower symmetry was looked for, except any that an order of spins or orbitals brings, so the crystal may be unstable against one.", "The values with spin–orbit coupling rest on a further run, with no atom moved and the spins started along c. All the others leave it out. In our tests on six compounds, our DFT code and VASP differed by 0.01 eV per atom on average in the coupling's effect on the formation energy.", "The hull is built from a list of measured and predicted phases of these elements, in the same method. Most of those were relaxed by a learned potential and then loosely by DFT, which in a few left the potential's cell as it was.", "In our tests the cohesive energies of 22 transition metals missed by 0.4 eV per atom on average, and a compound carries its elements' errors in proportion.", "Without spin–orbit coupling, which lowers free atoms of Tl, Pb, Bi and Po, the cohesive energy is too high.", "A label such as S1 counts that element's sites, in the structure's order.", "Our list of phases has no other structure of this formula, so none was compared.", "Its gap is called direct or indirect in the zone of the magnetic cell, which is twice as large as the crystal's primitive cell and folds its bands.", "r²SCAN's large moments can open a gap in a chalcogenide or pnictide of Fe, Co or Ni that is really a metal, as FeSe is, though a real gap may also be over twice as wide.", "r²SCAN can choose the wrong magnetic order, or give one to a crystal that really has none.", "r²SCAN puts the magnetic metals Cr, Fe and Co too low in energy beside many of their compounds, so this crystal's energy above the hull may be too high."], "caution": "Some of these results are doubtful; see the notes after them.", "values": {"formation_energy_eV_per_atom": -0.848, "energy_above_hull_meV_per_atom": 34, "cohesive_energy_eV_per_atom": 4.53, "band_gap_eV": 0.05, "gap_is_direct": false, "least_direct_gap_eV": 0.22, "density_g_per_cm3": 6.03, "volume_Å3_per_atom": 20.76, "magnetic_order": "antiferromagnetic", "kind_of_order_is_decided_in_this_method": false, "net_moment_μB_per_formula_unit": 0.0, "formation_energy_with_spin_orbit_eV_per_atom": -0.823, "band_gap_with_spin_orbit_eV": 0.0, "dimensions_of_bonding": 3, "is_polar": false, "nearest_neighbours_Å": {"Co–S": 2.24, "Nb–S": 2.41, "Tl–S": 3.06}, "neighbours": {"Tl": "7 S at 3.06 to 3.44 Å and 2 Tl at 3.51 Å [1 more S at 4.07 Å]", "Co": "4 S (1 at 2.24, 2 at 2.28 and 1 at 2.32 Å), 2 Co at 2.61 Å and 2 Nb at 2.71 Å [CoS₄ tetrahedron, angles 101 to 115°]", "Nb": "6 S at 2.41 to 2.61 Å, 2 Co at 2.71 Å and 2 Nb at 3.51 Å [NbS₆ octahedron, angles 79 to 103°]", "S1": "1 Co at 2.24 Å, 2 Nb at 2.46 Å and 2 Tl at 3.25 Å", "S2": "3 Nb (2 at 2.57 and 1 at 2.61 Å) and 2 Tl at 3.06 Å", "S3": "3 Co (2 at 2.28 and 1 at 2.32 Å), 1 Nb at 2.41 Å and 3 Tl (1 at 3.39 and 2 at 3.44 Å)"}, "shortest_distances_of_other_pairs_Å": {"Tl–Nb": 3.92, "Tl–Co": 4.0}, "lowest_mixture_of_other_formulas": [{"formula": "Tl2Nb3S6", "space_group": "R32", "share_of_atoms": 0.611, "formation_energy_eV_per_atom": -1.152, "structure_is_by_analogy": true}, {"formula": "CoS", "space_group": "F-43m", "share_of_atoms": 0.278, "formation_energy_eV_per_atom": -0.51, "structure_is_from": "our own calculations"}, {"formula": "Tl2S", "space_group": "P3", "share_of_atoms": 0.083, "formation_energy_eV_per_atom": -0.436, "structure_is_from": "the Materials Project"}, {"formula": "Co", "share_of_atoms": 0.028}], "energy_above_that_mixture_meV_per_atom": 34}, "structure": {"cell": {"a": 8.001, "b": 3.51, "c": 9.89, "beta": 116.21}, "sites": [["Tl", "2e", 0.2977, 0.25, 0.2915], ["Co", "2e", 0.0812, 0.25, 0.6067], ["Nb", "2e", 0.707, 0.25, 0.1758], ["S", "2e", 0.083, 0.25, 0.8339], ["S", "2e", 0.5504, 0.25, 0.8821], ["S", "2e", 0.7685, 0.25, 0.4374]], "relaxed_in": "r²SCAN", "before_relaxation": {"source": "a calculated one from the Alexandria database", "space_group": "P2_1/m", "cell": {"a": 8.562, "b": 3.49, "c": 9.294, "beta": 115.02}, "sites": [["Tl", "2e", 0.2465, 0.25, 0.2549], ["Co", "2e", 0.0838, 0.25, 0.6092], ["Nb", "2e", 0.7018, 0.25, 0.17], ["S", "2e", 0.1085, 0.25, 0.8593], ["S", "2e", 0.5307, 0.25, 0.8617], ["S", "2e", 0.7952, 0.25, 0.4555]]}}, "notes_on_the_results": {"notes": ["The crystal's relaxation moved far from the starting structure.", "Through its 7 S, Tl shares faces with 2 Tl and 1 Nb, edges with 2 Tl, 3 Co and 1 Nb, and corners with 5 Co and 8 Nb. Through its 4 S, Co shares edges with 3 Tl, 2 Co and 2 Nb, and corners with 5 Tl, 2 Co (Co–S–Co 101°) and 1 Nb. Through its 6 S, Nb shares a face with 1 Tl, edges with 1 Tl, 2 Co and 4 Nb, and corners with 8 Tl and 1 Co.", "The formation energy is relative to hcp Tl, ferromagnetic fcc Co (lower in r²SCAN than its usual form), bcc Nb and orthorhombic S₈.", "The magnetic order is undecided, since the lowest states are too close to rank with confidence.", "With spin–orbit coupling any gap is at most 0.05 eV."]}, "run_times": {"relaxation_and_ground_state": ["The learned potential PET-OMat, first guess at the structure, which DFT may not use (12 atoms): 9 s on 4 vCPUs (AMD EPYC).", "Our DFT code, r²SCAN single point, 2 runs (12 atoms): 16 s (40 k-points, spin-polarised) and 19 s (120 k-points, light settings) on 4 vCPUs (Intel Xeon).", "Our DFT code, r²SCAN single point, 23 runs (spin-polarised, light settings): from 6 s (12 atoms, 144 k-points) to 67 s (48 atoms, 36 k-points) on 16 vCPUs, summing to 7.8 min.", "Our DFT code, r²SCAN relaxation, 9 runs (spin-polarised): from 22 s (12 atoms, 144 k-points, 5 steps) to 4.4 min (48 atoms, 48 k-points, 9 steps) on 16 vCPUs (Intel Xeon), summing to 13 min.", "Our DFT code, r²SCAN single point, 6 runs (12 atoms, spin-polarised, light settings): from 17 s (120 k-points) to 35 s (140 k-points) on 16 vCPUs (Intel Xeon), summing to 2.7 min.", "Our DFT code, r²SCAN single point with band energies, 4 runs (24 atoms, spin-polarised): from 40 s (192 k-points, bands at 17 k-points) to 1.7 min (192 k-points, bands at 151 k-points) on 16 vCPUs (Intel Xeon), summing to 4.3 min.", "Our DFT code, r²SCAN+SOC single point with band energies (24 atoms, 60 k-points, bands at 15 k-points): 83 s on 16 vCPUs (Intel Xeon).", "Together these used 7.9 vCPU-hours."]}}